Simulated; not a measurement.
{"formula": "Ba4Cu3In", "space_group": "Pmm2", "property": "optical response and colour of a metal", "method": {"name": "r²SCAN", "program": "dft", "known_error": "In our tests on 21 metals, its reflectance near 633 nm missed the measured one by 4 percentage points in the median, but by 19 to 28 in copper, TiN and AuAl₂, and in an earlier test by 38 in VN."}, "notes": ["The spectrum is that of independent particles, without local fields or spin–orbit coupling. The free electrons' damping isn't calculated, but taken as 0.1 eV. The transitions between bands are smeared by 0.1 eV, and their lifetimes, which would smooth peaks and dips, are left out.", "A reflectance is a flat surface's at normal incidence, and the colour is that of its mirror reflection in daylight. They and ε are means over polarisations. The film is free-standing and has that mean ε, and the sunlight is AM1.5G. The sphere is far smaller than the wavelength, and a value for a range is a mean over photon energy. The dip is the lowest clear local minimum from 390 to 750 nm, and its place is only rough.", "r²SCAN puts the filled d bands of Cu too high, so any transitions from them begin too low, in a true metal by some tenths of an eV.", "The lowest plasmon is taken as the first energy at which ε₁ rises through zero with an ε₂ under 2, or under 5 if that zero is sharp. The strongest peak of energy loss can lie far higher. Over 8 eV ε₁ often grazes zero, so the plasmon can be many eV wide, and another zero could have counted. Its energy hasn't been tested against measurement."], "caution": "The crystal's structure or ground state is in some doubt; see the notes after the results.", "structure": {"cell": {"a": 5.022, "b": 4.715, "c": 11.584}, "sites": [["Ba", "1a", 0, 0, 0], ["Ba", "1b", 0, 0.5, 0.3023], ["Ba", "1c", 0.5, 0, 0.4998], ["Ba", "1d", 0.5, 0.5, 0.7773], ["Cu", "1a", 0, 0, 0.6773], ["Cu", "1b", 0, 0.5, 0.5999], ["Cu", "1c", 0.5, 0, 0.2024], ["In", "1d", 0.5, 0.5, 0.0961]], "relaxed_in": "r²SCAN", "starting_structure": "a guess, made by putting other elements into a known structure and scaling its cell"}, "values": {"unscreened_plasma_energy_of_free_electrons_eV": 2.5, "least_unscreened_plasma_energy_over_polarisations_eV": 1.59, "polarisation_of_plasmon_and_onset": "along b", "lowest_plasmon_eV": 8.07, "interband_onset_eV": null, "reflectance_percent": {"450 nm": 38, "550 nm": 53, "633 nm": 58, "650 nm": 58}, "permittivity_at_633_nm": {"ε1": -5.3, "ε2": 12}, "dip_in_reflectance": {"wavelength_nm": 440, "reflectance_percent": 37}, "interband_ε2": {"0.5 eV": 52, "0.75 eV": 29, "1 eV": 21, "1.25 eV": 19, "1.5 eV": 19, "2 eV": 11, "3 eV": 7.6, "5 eV": 3.3}, "plasmonic_quality_−ε1/ε2_at_633_nm": 0.45, "colour_CIELAB": {"L*": 78, "a*": 0, "b*": 15, "C*": 15}, "sunlight_absorbed_by_an_opaque_piece_percent": 45, "daylight_through_a_10_nm_film_percent": 43, "width_of_hyperbolic_range_eV": 0.0, "absorption_of_a_small_sphere_in_water_um2_per_um3": {"400 to 700 nm": 31, "700 to 1350 nm": 6.9}, "mean_interband_ε2_from_800_to_2500_nm": 26}, "ground_state": {"method": "r²SCAN", "program": "dft", "energy_above_hull_meV_per_atom": 101, "magnetic_order": "none"}, "notes_on_the_results": {"notes": ["The free electrons' plasma energy is 2.50 eV (2.7 along a, 3.0 along b and 1.6 along c). The plasmon is given for light polarised along b, where the crystal conducts best. With the transitions between bands, the lowest plasmon lies at 8.07 eV, where that polarisation's ε₁ rises through zero and ε₂, with the free electrons' part, is 0.82.", "For light polarised along b, the ε₂ of the transitions between bands is already over 1 at 0.3 eV, the lowest energy that is looked at, so no onset is given. A clear window, in which it stays under 1 just above the plasmon, is looked for only where the plasmon lies under 5 eV.", "At 633 nm, by axis, ε is −4.8 + 10i along a, −8.3 + 8.4i along b and −2.8 + 16i along c. Depending on the polarisation, it reflects 55% along a, 66% along b and 54% along c, a contrast of 12 points.", "The absorption of a small sphere of it in water has no strong, clear peak between 0.5 and 5 eV, but rises to 134 μm² per μm³ by 5 eV. The sphere's plasmon needs ε₁ near −3.5 and a small ε₂.", "From 2.50 eV to 4.06 eV, ε₁ is negative for one polarisation and positive for another, and that is the widest of several such stretches. But to count as hyperbolic it has to be larger in size than ε₂ in both, and no such range is 0.05 eV wide. Within that stretch it comes nearest at 3.56 eV, where ε is 2.2 + 6.3i along a, −1.4 + 5.1i along b and −3.4 + 5.9i along c.", "The remaining notes are on the crystal's structure and ground state.", "The crystal's relaxation moved far from the starting structure."]}, "run_times": {"this_property": ["r²SCAN single point with independent-particle optics (8 atoms, 240 k-points, 120-point k-mesh for the optics, 150 bands, k·p interpolation between the k-points): 1.9 min on 4 vCPUs (AMD EPYC)."]}}